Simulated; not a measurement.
{"formula": "Li2Mg3Ir2Al", "space_group": "P-4m2", "property": "Mössbauer parameters", "of": {"nucleus": "193Ir"}, "method": {"name": "r²SCAN", "program": "dft", "known_error": "These runs use's own PAW data, which differ from the ground state's."}, "notes": ["Spin–orbit coupling is left out, which can move the gradients at and beside Ir. In our tests it moved some heavy elements' by next to nothing, and Bi's in Bi₂Se₃ by over half.", "Where the asymmetry is near 1, the signs and Vzz's axis say little."], "values": {"sites": {"Ir": {"isomer_shift_mm_per_s": 1.13, "quadrupole_splitting_mm_per_s": 0.6, "Vzz_1e21_V_per_m2": 3.49, "asymmetry": 0.85, "Vzz_axis": "at right angles to c"}}}, "structure": {"cell": {"a": 4.396, "c": 6.242}, "sites": [["Li", "2g", 0, 0.5, 0.2581], ["Mg", "1a", 0, 0, 0], ["Mg", "1b", 0.5, 0.5, 0], ["Mg", "1c", 0.5, 0.5, 0.5], ["Ir", "2g", 0, 0.5, 0.7321], ["Al", "1d", 0, 0, 0.5]], "relaxed_in": "r²SCAN", "starting_structure": "a guess, made by putting other elements into another crystal's structure, and relaxing or resizing it with learned potentials"}, "ground_state": {"method": "r²SCAN", "program": "dft", "energy_above_hull_meV_per_atom": 2, "magnetic_order": "none"}, "notes_on_the_results": {"notes": ["The parameters are for atoms at rest. Velocities are for the γ ray of 73 keV. The splitting has the sign of eQVzz, for the ground level's tabulated quadrupole moment Q of +751 mb (Stone, IAEA, INDC(NDS)-0833, 2021).", "By Löwdin's projections in the DFT code, Ir's d orbitals hold 8.68 electrons, and dxy + dx²−y² − (dxz + dyz)/2 − dz² is −0.10, with z along the axis of Vzz. These counts move charge from anions to cations, so they compare only between sites with like neighbours, and to about 0.03 electron. A positive imbalance makes Vzz more positive, but uneven p orbitals, which aren't counted, often outweigh it.", "The isomer shift is against Ir metal, from the density at the nucleus by a straight line that is fitted to the measured shifts of 7 sites. So few sites make the known error itself unsure, and five of them are complex ions, which we calculated in salts of our own choice."]}, "run_times": {"this_property": ["r²SCAN single point with electric field gradients (8 atoms, 3,042 k-points): 2.9 min on 4 vCPUs (Intel Xeon).", "r²SCAN single point with electric field gradients on a coarser k-mesh as a check (8 atoms, 1,536 k-points): 26 s on 4 vCPUs (Intel Xeon).", "r²SCAN single point (8 atoms, 720 k-points): 31 s on 4 vCPUs (Intel Xeon).", "Together these used 15 vCPU-minutes."]}}